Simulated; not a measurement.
{"formula": "FeHfBr6", "space_group": "C2/c", "property": "electric field gradients and quadrupole couplings", "method": {"name": "r²SCAN+U+rVV10 (U = 2.5 eV on Fe)", "program": "dft", "known_error": "In our tests on 74 crystals, none a known magnet or with a U, 83 quadrupole couplings lay typically 10% from the measured ones, but small ones can be far off, and in four salts with nearly degenerate d orbitals Fe's Mössbauer splittings were mostly 1.6 to 3 times too large."}, "notes": ["The gradients are for atoms at rest. Vzz is the tensor's principal value of largest size. A coupling is the size of eQVzz/h, for the isotope's tabulated quadrupole moment Q (Stone, IAEA, INDC(NDS)-0833, 2021). A site's number counts its element's sites in the structure's order.", "Spin–orbit coupling is left out, which can move the gradients at and beside Hf. In our tests it moved some heavy elements' by next to nothing, and Bi's in Bi₂Se₃ by over half.", "The gradients are those of the magnetic state, whose order, uneven filling of the orbitals or slight distortion can give a site a gradient or an asymmetry that the structure's symmetry forbids. Where it makes a site's atoms differ, the largest is given. An NQR line leaves out the hyperfine field of that order, which would split it.", "The remaining notes are on the crystal's structure and ground state.", "The crystal's structure is within 0.1 Å of space group P-31c.", "In our tests on five chlorides and bromides, the gap in r²SCAN with a U was up to 1.5 eV too narrow.", "r²SCAN+U+rVV10 can choose the wrong magnetic order, or give one to a crystal that really has none.", "With a U, an order of the d orbitals can distort a crystal far more than it really does."], "caution": "The crystal's structure or ground state is in some doubt; see the notes after the results.", "structure": {"cell": {"a": 6.587, "b": 11.385, "c": 12.438, "beta": 90.21}, "sites": [["Fe", "4e", 0, 0.0002, 0.25], ["Hf", "4e", 0, 0.336, 0.25], ["Br", "8f", 0.1506, 0.1685, 0.3708], ["Br", "8f", 0.1707, 0.4917, 0.3731], ["Br", "8f", 0.1751, 0.16, 0.8707]], "relaxed_in": "r²SCAN+U+rVV10 (U = 2.5 eV on Fe)", "starting_structure": "a calculated one, made by putting other elements into a structure from the Materials Project or the Crystallography Open Database and relaxing it with the learned potential PET-OMat"}, "values": {"sites": {"Fe": {"Vzz_1e21_V_per_m2": 20.0, "asymmetry": 0.09}, "Hf": {"Vzz_1e21_V_per_m2": 1.62, "asymmetry": 0.5, "isotope": "177Hf", "quadrupole_coupling_size_MHz": 132, "highest_NQR_line_MHz": 27.5}, "Br1": {"Vzz_1e21_V_per_m2": -15.3, "asymmetry": 0.33, "Vzz_axis": "at 89° to its shortest bond (to Hf)", "isotope": "79Br", "quadrupole_coupling_size_MHz": 114, "highest_NQR_line_MHz": 58.2}, "Br2": {"Vzz_1e21_V_per_m2": -14.3, "asymmetry": 0.39, "Vzz_axis": "at 87° to its shortest bond (to Hf)", "isotope": "79Br", "quadrupole_coupling_size_MHz": 107, "highest_NQR_line_MHz": 54.7}, "Br3": {"Vzz_1e21_V_per_m2": -15.1, "asymmetry": 0.35, "Vzz_axis": "at 90° to its shortest bond (to Hf)", "isotope": "79Br", "quadrupole_coupling_size_MHz": 112, "highest_NQR_line_MHz": 57.3}}}, "ground_state": {"method": "r²SCAN+U+rVV10", "program": "dft", "energy_above_hull_meV_per_atom": 0, "magnetic_order": "antiferromagnetic"}, "notes_on_the_results": {"notes": ["By Löwdin's projections, Br1's p orbital along the axis of Vzz holds 1.87 electrons, and the two across it 1.76 each on average; Br2's p orbital along the axis of Vzz holds 1.86 electrons, and the two across it 1.76 each on average; Br3's p orbital along the axis of Vzz holds 1.87 electrons, and the two across it 1.76 each on average. These counts move charge from anions to cations, so they compare only between sites with like neighbours, and to about 0.03 electron. In our tests an imbalance of under 0.2 electron followed the gradient poorly.", "The remaining notes are on the crystal's structure and ground state.", "The crystal's relaxation began in space group P-31c with 16 atoms in the primitive cell, and didn't keep that symmetry.", "The electrons with a U may settle in several states, and this is the lowest that a search found in this cell."]}, "run_times": {"this_property": ["r²SCAN+U+rVV10 single point with electric field gradients (16 atoms, 96 k-points, spin-polarised): 68 s on 16 vCPUs (Intel Xeon).", "r²SCAN+U+rVV10 single point (16 atoms, 96 k-points, spin-polarised): 47 s on 16 vCPUs (AMD EPYC).", "Together these used 31 vCPU-minutes."]}}